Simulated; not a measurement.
{"formula": "NbV2As3", "space_group": "Pmc2_1", "property": "relaxed structure and formation energy", "method": {"name": "r²SCAN", "program": "dft", "known_error": "On magnetic metals in our tests, it missed measured formation enthalpies by 0.08 eV per atom and volumes by 2% on average. Its competing phases and elements may have used any of our builds. Put on one zero, their energies agreed within 0.13 meV per atom in nine of ten, but about one magnetic run in fifty ended in another state."}, "notes": ["A learned potential took the relaxation's first steps, and DFT finished it. No distortion of lower symmetry was looked for, except any that an order of spins or orbitals brings, so the crystal may be unstable against one.", "The hull is built from a list of measured and predicted phases of these elements, in the same method. Most of those were relaxed by a learned potential and then loosely by DFT, which in a few left the potential's cell as it was.", "In our tests the cohesive energies of 22 transition metals missed by 0.4 eV per atom on average, and a compound carries its elements' errors in proportion.", "A label such as V1 counts that element's sites, in the structure's order.", "The formation energy is relative to bcc Nb, bcc V and black As (not its usual form).", "Our list of phases has no other structure of this formula, so none was compared."], "caution": "Some of these results are doubtful; see the notes after them.", "values": {"formation_energy_eV_per_atom": -0.646, "energy_above_hull_meV_per_atom": 57, "cohesive_energy_eV_per_atom": 4.71, "band_gap_eV": 0.0, "states_at_fermi_level_per_eV_per_atom": 0.18, "unenhanced_sommerfeld_coefficient_mJ_per_K2_per_mol_of_atoms": 0.42, "density_g_per_cm3": 7.07, "volume_Å3_per_atom": 16.42, "magnetic_order": "antiferromagnetic", "kind_of_order_is_decided_in_this_method": true, "net_moment_μB_per_formula_unit": 0.0, "dimensions_of_bonding": 3, "is_polar": true, "nearest_neighbours_Å": {"V–As": 2.42, "Nb–As": 2.63}, "neighbours": {"Nb": "7 As at 2.63 to 2.88 Å, 3 V (1 at 3.08, 1 at 3.20 and 1 at 3.23 Å) and 2 Nb at 3.43 Å", "V1": "5 As (1 at 2.42, 2 at 2.49 and 2 at 2.53 Å), 2 V at 2.95 Å and 3 Nb (1 at 3.08, 1 at 3.20 and 1 at 3.23 Å) [VAs₅ square pyramid]", "V2": "6 As at 2.53 to 2.62 Å and 4 V (2 at 2.95 and 2 at 3.03 Å) [VAs₆ octahedron, angles 72 to 105°]", "As1": "5 V (1 at 2.42, 2 at 2.55 and 2 at 2.60 Å) and 1 Nb at 2.88 Å", "As2": "2 V at 2.49 Å and 4 Nb (2 at 2.63 and 2 at 2.66 Å)", "As3": "4 V (3 at 2.53 and 1 at 2.62 Å) and 2 Nb at 2.68 Å"}, "lowest_mixture_of_other_formulas": [{"formula": "VAs", "space_group": "Cmcm", "share_of_atoms": 0.667, "formation_energy_eV_per_atom": -0.658, "structure_is_from": "the Materials Project"}, {"formula": "NbAs", "space_group": "I4_1md", "share_of_atoms": 0.333, "formation_energy_eV_per_atom": -0.792, "structure_is_from": "the Materials Project"}], "energy_above_that_mixture_meV_per_atom": 57}, "structure": {"cell": {"a": 3.43, "b": 9.662, "c": 5.946}, "sites": [["Nb", "2a", 0, 0.111, 0], ["V", "2a", 0, 0.2202, 0.487], ["V", "2b", 0.5, 0.4687, 0.5013], ["As", "2a", 0, 0.3816, 0.7985], ["As", "2b", 0.5, 0.0691, 0.6652], ["As", "2b", 0.5, 0.2871, 0.1936]], "relaxed_in": "r²SCAN", "before_relaxation": {"source": "a calculated one from the Alexandria database", "space_group": "Pmc2_1", "cell": {"a": 3.428, "b": 9.622, "c": 5.909}, "sites": [["Nb", "2a", 0, 0.1092, 0], ["V", "2a", 0, 0.2279, 0.4872], ["V", "2b", 0.5, 0.4584, 0.5018], ["As", "2a", 0, 0.3878, 0.8019], ["As", "2b", 0.5, 0.073, 0.6598], ["As", "2b", 0.5, 0.2896, 0.1888]]}}, "notes_on_the_results": {"notes": ["The states at the Fermi level are averaged over about 0.1 eV. Its bands overlap so little that this average may be what gives it most of them, so they and the Sommerfeld coefficient are only rough.", "Through its 7 As, Nb shares faces with 2 Nb and 1 V, edges with 2 Nb and 4 V, and corners with 4 Nb and 10 V. Through its 5 As, V1 shares a face with 1 Nb, edges with 2 Nb and 4 V, and corners with 6 Nb and 4 V (V–As–V 122 to 137°). Through its 6 As, V2 shares faces with 2 V, edges with 2 Nb and 4 V, and corners with 4 Nb and 8 V (V–As–V 122 to 137°).", "Only some starts reach its moments, and DFT often gives such a metal moments that the real one lacks, so this one's may not be real.", "It has no gap, as the valence and conduction bands overlap, by at least 0.16 eV.", "Its bands, in r²SCAN, touch or overlap only slightly, and that functional can close a real gap."]}, "run_times": {"relaxation_and_ground_state": ["The learned potential PET-OMat, first guess at the structure, which DFT may not use (12 atoms): 10 s on 4 vCPUs (AMD EPYC).", "r²SCAN single point (12 atoms, 48 k-points, spin-polarised): 84 s on 4 vCPUs (AMD EPYC).", "r²SCAN single point, 2 runs (12 atoms, 240 k-points, spin-polarised, light settings): 96 s to 2.1 min each on 16 vCPUs (AMD EPYC).", "r²SCAN relaxation, 5 runs: from 18 s (12 atoms, 192 k-points, 6 steps) to 77 s (24 atoms, 96 k-points, spin-polarised, 7 steps) on 16 vCPUs (AMD EPYC), summing to 4.5 min.", "r²SCAN single point, 5 runs (12 atoms): from 18 s (224 k-points, light settings) to 24 s (48 k-points, spin-polarised) on 4 vCPUs (AMD EPYC), summing to 1.8 min.", "r²SCAN single point, 23 runs: from 13 s (12 atoms, 224 k-points, spin-polarised, light settings) to 2.1 min (24 atoms, 120 k-points, spin-polarised, light settings) on 16 vCPUs (AMD EPYC), summing to 16 min.", "r²SCAN relaxation (12 atoms, 192 k-points, spin-polarised, 8 steps): 5.5 min on 16 vCPUs (AMD EPYC).", "r²SCAN single point with band energies, 3 runs (12 atoms, 440 k-points, spin-polarised): from 47 s (bands at 35 k-points) to 82 s (bands at 323 k-points) on 16 vCPUs (AMD EPYC), summing to 3.0 min.", "Together these used 8.8 vCPU-hours."]}}